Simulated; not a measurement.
{"formula": "RbLaCl4", "space_group": "Pnma", "property": "orbital make-up of the electronic states", "method": {"name": "r²SCAN+rVV10, with Löwdin's projections of the states", "program": "our DFT code", "known_error": "In our tests on 61 crystals, our DFT code and VASP agreed within 0.05 eV on a centre and 1 point on a share nine times in ten, but another choice of orbitals often changes a share by 10 to 60% of itself, and typically moves a centre by 0.1 eV, or by 0.3 for an early metal's d and 0.7 for a metal's p."}, "notes": ["Our DFT code projects the states on free atoms' orbitals, made orthogonal by Löwdin's method, and our own script averages over energy, so counts and shares are approximate.", "A shell's centre is the mean energy of the middle 80% of its filled states, over all its element's atoms, and its marks are the means around their 10% and 90% points. Its count includes its share of the bonds, so a formally empty shell has one too.", "Energies are from the valence-band top, and states are counted down to −12 eV, or −17 for Rb 4p, La 5d and Cl 3p. A shell may have gaps between its marks, so its centre is a mean and needn't be a level. Weight in a distant band can pull a mark far out, and the centre too.", "The shares of the highest filled and the lowest empty state are means over any states that are degenerate with them. Those within 0.3 eV can differ, since a flatter band nearby can outweigh that state.", "The rest of the states lies in shells that aren't named, such as most elements' outer s, or in no orbital, as between the atoms. Most metals' empty p shells aren't projected on, so their neighbours' counts and shares take in part of that weight.", "The d shell of La is wide enough to take in part of the neighbours' states, so its weight in the filled states can be too high.", "The f shell of La is empty in the free atom, so its count is mixed in from other states, and its weight in the filled states depends much on the projection.", "r²SCAN puts the empty f levels of La too low, so their share of the lowest empty states can be too high.", "These states are calculated without spin–orbit coupling, which would split Rb 4p.", "The remaining notes are on the crystal's structure and ground state.", "The gap of a halide in r²SCAN+rVV10 is typically 25 to 35% too narrow, by our tests."], "structure": {"cell": {"a": 7.739, "b": 4.404, "c": 19.226}, "sites": [["Rb", "4c", 0.2241, 0.25, 0.2024], ["La", "4c", 0.2501, 0.25, 0.9401], ["Cl", "4c", 0.008, 0.25, 0.0619], ["Cl", "4c", 0.0881, 0.25, 0.8045], ["Cl", "4c", 0.1006, 0.25, 0.3637], ["Cl", "4c", 0.1422, 0.25, 0.54]], "relaxed_in": "r²SCAN+rVV10", "starting_structure": "a calculated one from the Alexandria database"}, "values": {"filled_shells": {"Rb 4p": {"electrons_per_atom": 6.0, "centre_eV": -8.31, "lower_mark_eV": -8.4, "upper_mark_eV": -8.2}, "La 5d": {"electrons_per_atom": 1.5, "centre_eV": null, "lower_mark_eV": null, "upper_mark_eV": -1.1}, "La 4f": {"electrons_per_atom": 0.2, "centre_eV": -1.26, "lower_mark_eV": -2.3, "upper_mark_eV": -0.4}, "Cl 3p": {"electrons_per_atom": 5.5, "centre_eV": -1.36, "lower_mark_eV": -2.7, "upper_mark_eV": -0.3}}, "shares_within_0.3_eV_of_the_valence_band_top_percent": {"Cl 3p": 98, "La 5d": 1, "the rest": 2}, "shares_within_0.3_eV_of_the_conduction_band_bottom_percent": {"La 4f": 96, "La 5d": 2, "Cl 3p": 1, "the rest": 1}, "shares_of_the_highest_filled_state_percent": {"Cl 3p": 99, "the rest": 1}, "shares_of_the_lowest_empty_state_percent": {"La 4f": 98, "the rest": 2}}, "ground_state": {"method": "r²SCAN+rVV10", "program": "our DFT code", "energy_above_hull_meV_per_atom": 0, "magnetic_order": "none"}, "notes_on_the_results": {"notes": ["Part of La 5d lies far down, among the s bands, which pull its lower mark down to −13.6 eV, and can pull its centre too, which comes out at −3.68 eV, so neither is given as a value.", "The highest energy at which Rb 4p holds most of the states is −8.21 eV, and the next band begins 5.05 eV above that."]}, "run_times": {"this_property": ["Our DFT code, r²SCAN+rVV10 single point with density of states (24 atoms, 72 k-points, 273-point k-mesh for the density of states): 62 s on 16 vCPUs (Intel Xeon)."]}}